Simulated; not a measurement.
{"formula": "Ca4AgGa", "space_group": "C2/c", "property": "relaxed structure and formation energy", "method": {"name": "r²SCAN", "program": "dft", "known_error": "On alloys and other crystals with few anions or none in our tests, it missed measured formation enthalpies by 0.05 eV per atom and volumes by 1.5% on average. Its competing phases and elements may have used any of our builds. Put on one zero, their energies agreed within 0.13 meV per atom in nine of ten, but about one magnetic run in fifty ended in another state."}, "notes": ["A learned potential took the relaxation's first steps, and DFT finished it. No distortion of lower symmetry was looked for, except any that an order of spins or orbitals brings, so the crystal may be unstable against one.", "In our tests the cohesive energies of 22 transition metals missed by 0.4 eV per atom on average, and a compound carries its elements' errors in proportion.", "The states at the Fermi level are averaged over about 0.1 eV.", "A label such as Ca1 counts that element's sites, in the structure's order.", "The formation energy is relative to fcc Ca, fcc Ag and α-Ga."], "structure": {"cell": {"a": 9.59, "b": 14.192, "c": 6.796, "beta": 124.26}, "sites": [["Ca", "8f", 0.1301, 0.1846, 0.0957], ["Ca", "8f", 0.1925, 0.4426, 0.2599], ["Ag", "4e", 0, 0.0039, 0.25], ["Ga", "4e", 0, 0.634, 0.25]], "relaxed_in": "r²SCAN", "before_relaxation": {"source": "a calculated one from the Alexandria database", "space_group": "C2/c", "cell": {"a": 9.597, "b": 14.218, "c": 6.752, "beta": 123.53}, "sites": [["Ca", "8f", 0.1305, 0.1846, 0.098], ["Ca", "8f", 0.1909, 0.4409, 0.2605], ["Ag", "4e", 0, 0.0032, 0.25], ["Ga", "4e", 0, 0.6352, 0.25]]}}, "values": {"formation_energy_eV_per_atom": -0.275, "cohesive_energy_eV_per_atom": 2.62, "band_gap_eV": 0.0, "states_at_fermi_level_per_eV_per_atom": 0.62, "unenhanced_sommerfeld_coefficient_mJ_per_K2_per_mol_of_atoms": 1.45, "density_g_per_cm3": 2.94, "volume_Å3_per_atom": 31.85, "magnetic_order": "antiferromagnetic", "kind_of_order_is_decided_in_this_method": true, "net_moment_μB_per_formula_unit": 0.0, "dimensions_of_bonding": 3, "is_polar": false, "nearest_neighbours_Å": {"Ca–Ag": 3.05, "Ca–Ga": 3.07}, "neighbours": {"Ca1": "2 Ga at 3.16 and 3.23 Å, 2 Ag at 3.27 and 3.31 Å and 8 Ca at 3.71 to 4.12 Å", "Ca2": "2 Ag at 3.05 and 3.11 Å, 2 Ga at 3.07 and 3.26 Å and 7 Ca at 3.62 to 3.91 Å", "Ag": "8 Ca at 3.05 to 3.31 Å and 2 Ag at 3.40 Å", "Ga": "8 Ca at 3.07 to 3.26 Å"}, "energy_above_hull_meV_per_atom": null}, "notes_on_the_results": {"notes": ["Relaxing this order promised next to no gain, so its structure is the one that was relaxed without spin.", "The energy above the hull has no value, since the competing phases weren't searched for spins that no one atom holds, which could lower them too. Nor were the elements, so the formation energy may be too low. The crystal's state without spin lies at least 51 meV per atom above the hull, by our list of measured and predicted phases in the same method, and perhaps much more.", "The spin density's absolute value adds up to 0.66 μB per formula unit, and the moments within atomic spheres, without their signs, to 0.06. Before it's relaxed, this state lies 1.6 meV per atom below the one without spin, and 1.7 on a finer k-mesh. Another pattern of the spins is too close in energy to rank, so the pattern is in doubt, and with it the bands near the Fermi level. DFT often gives a metal weak moments that the real one lacks, so this one's may not be real.", "The lowest ferrimagnetic state lies 1.3 meV per atom above this one, with the full k-points and before either is relaxed."]}, "run_times": {"relaxation_and_ground_state": ["The learned potential PET-MAD, first guess at the structure, which DFT may not use (12 atoms): 14 s on 4 vCPUs (Intel Xeon).", "r²SCAN single point, 2 runs (12 atoms): 28 s (90 k-points, light settings) and 49 s (36 k-points, spin-polarised) on 4 vCPUs (Intel Xeon).", "r²SCAN single point, 8 runs (12 atoms): from 10 s (240 k-points) to 47 s (90 k-points, spin-polarised, light settings) on 16 vCPUs, summing to 4.1 min.", "r²SCAN relaxation (12 atoms, 120 k-points, spin-polarised, 5 steps): 70 s on 16 vCPUs (Intel Xeon).", "r²SCAN single point, 19 runs: from 28 s (12 atoms, 48 k-points, light settings) to 11 min (24 atoms, 120 k-points, spin-polarised) on 4 vCPUs (Intel Xeon), summing to 77 min.", "r²SCAN single point, 4 runs (spin-polarised): from 4.0 min (24 atoms, 120 k-points) to 5.7 min (24 atoms, 324 k-points) on 16 vCPUs (Intel Xeon), summing to 20 min.", "r²SCAN single point with band energies (24 atoms, 120 k-points, bands at 194 k-points, spin-polarised): 6.0 min on 16 vCPUs (Intel Xeon).", "Together these used 13 vCPU-hours."]}}